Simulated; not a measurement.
{"material": "amorphous SiO₂/largely crystalline HfO₂ with an oxide layer of 75% Be and 25% Li", "family": "dipole layers between amorphous silica and largely crystalline hafnia", "design": {"dopant": "Li", "codopant": "Be", "share": 75}, "added_cations_1e14_per_cm2": {"Be": 5.44, "Li": 1.81}, "method": "Learned potentials made this structure. NEP89 quenched the two films, and PET-MAD relaxed them, and then, with every mass set to 25 u, melted the middle of the stack at 5000 K, held it at 3200 K for 4.5 ps, cooled it to 1400 K in 9 ps and then to 100 K, and relaxed it. r²SCAN at 500 eV (PAW, Γ point, dipole correction) then relaxed it for up to 12 steps, towards 0.12 eV/Å. Atoms tagged 0 stayed where the potentials put them, and those tagged 2 moved as one body. The undoped stacks' and crystalline oxides' values were calculated beforehand in the DFT code, with the same PAW files. A threshold shift is the vacuum step of a blank, which is the same stack with a layer of HfO₂, less this stack's.", "check_against_measurements": "This method missed its check: for six elements, differences between mean shifts were 0.32 V off, where 0.25 was allowed and predicting no change gives 0.44. That supports a large change's direction, and not its size. The other quantities are unchecked. No measured shift was compared for Be. No measured shift was compared for Li.", "limits": "There is no silicon channel, gate metal or fixed charge, and the layer was put at the interface by hand. The potentials have no explicit long-range electrostatics. PET-MAD's energies favour large dipoles more than r²SCAN's do, so it probably exaggerates differences between layers. The slab's free faces can set its gap. The melt's height is fixed by an assumed volume for each oxide, which the added thickness mostly repeats.", "note": "This is one small glass. Its step scatters from glass to glass by 0.6 to 1.2 V, depending on the layer, so only the mean of many is a prediction. A state's shares are as the DFT code divides it among the atoms, and another division would give other shares.", "zero_of_the_shifts": "The blank only adds HfO₂ to HfO₂, which should shift nothing, yet its vacuum step lies 0.26 ± 0.05 V from that of the stack with no layer, for an unknown cause. So the zero of these shifts is unsure by about that much, and those from the blank were mostly more negative than the measured ones. This layer's mean shift is negative from the blank and positive from the stack with no layer, so the calculation doesn't show which way it moves a threshold.", "threshold_shift_of_all_cells_V": {"mean": -0.21, "standard_error": 0.079, "cells": 128, "mean_from_the_stack_with_no_layer": 0.055}, "r2SCAN": {"vacuum_step_hafnia_less_silica_eV": -1.36, "slab_gap_eV": 3.254, "highest_filled_state_shares": {"Si": 0.05, "O": 0.93, "Hf": 0.0, "Li": 0.01, "Be": 0.01}, "lowest_empty_state_shares": {"Si": 0.5, "O": 0.5, "Hf": 0.0, "Li": 0.0, "Be": 0.0}, "threshold_shift_V": -0.045, "largest_force_left_eV_per_angstrom": 0.092, "dopants": {"Be": {"effective_coordination_number": 3.08, "oxygen_bond_angstrom": 1.561, "share_of_its_oxygens_on_Si": 0.72, "share_of_its_oxygens_on_Hf": 0.44}, "Li": {"effective_coordination_number": 2.55, "oxygen_bond_angstrom": 1.93, "share_of_its_oxygens_on_Si": 1.0, "share_of_its_oxygens_on_Hf": 0.2}}, "Si_O_Si_bridges": 39, "oxygens_on_one_Si": 17, "O_O_bonds": 0}, "structure_from_the_learned_potentials": {"cell_angstrom": [10.5, 10.5, 27.0], "elements": "Si O Si O O Si Si O Si O O O O Si O Si O O O O Si O Si O O Si Si Si O O O O Si O O Si O O O Si O O O Si O Si O O O O O O O Si Si O O O O O O O Si Si Si O Si O O Si O O O Hf O O O Hf Hf O Hf O O O O O O O O O O Hf O O O Hf O O O Hf O O O O O Hf O O O Hf O Hf O Hf Hf O Hf O O O O O Hf Hf O Hf Hf O O O Hf O Hf Hf O O Hf O O O Hf O Hf Hf O O Li Be Li Be Be Be O O Be O O O Be", "tags": "000011000110111111111010000111101010110101001101010011001110000000001100122111212212122122211111112122112221221221221211122211112212211221222111111111111111111", "positions_angstrom": [[4.75, 7.036, 8.423], [2.42, 5.132, 5.677], [0.911, 1.338, 5.942], [9.968, 1.146, 5.173], [0.054, 10.058, 13.855], [7.402, 5.712, 9.203], [4.015, 5.354, 6.054], [6.361, 6.863, 8.633], [9.177, 10.267, 5.606], [10.269, 7.965, 9.622], [7.109, 1.119, 9.378], [8.077, 5.046, 7.775], [1.565, 5.82, 12.967], [4.407, 0.602, 10.774], [6.486, 4.798, 10.285], [1.423, 7.361, 12.895], [2.262, 3.998, 10.376], [10.359, 7.821, 12.391], [4.505, 0.928, 9.185], [2.204, 8.722, 9.163], [2.072, 4.778, 9.049], [4.184, 5.686, 7.663], [3.153, 8.364, 10.431], [8.884, 2.545, 7.888], [4.571, 6.675, 5.266], [6.017, 2.934, 6.03], [1.333, 4.062, 6.27], [9.524, 9.12, 13.032], [2.324, 7.943, 11.705], [9.336, 7.55, 17.662], [4.136, 9.522, 10.908], [9.097, 10.41, 7.246], [9.594, 4.947, 14.174], [2.568, 8.235, 5.286], [4.449, 4.064, 17.596], [8.727, 3.839, 6.914], [1.867, 8.131, 14.31], [5.754, 0.915, 11.616], [7.56, 3.459, 5.825], [6.995, 3.118, 14.169], [10.188, 4.301, 6.277], [8.974, 10.034, 11.8], [1.618, 2.688, 5.436], [0.97, 7.788, 8.638], [1.51, 6.214, 8.87], [9.522, 0.993, 11.232], [4.386, 8.223, 7.362], [8.29, 1.991, 11.383], [6.209, 0.022, 7.281], [9.963, 0.808, 9.681], [0.701, 8.116, 7.104], [10.209, 9.089, 5.085], [5.117, 5.431, 12.837], [3.027, 3.002, 11.524], [6.171, 10.5, 5.651], [0.667, 1.459, 7.541], [8.558, 6.202, 10.169], [5.636, 3.636, 14.857], [4.052, 7.114, 9.864], [5.818, 1.536, 5.19], [7.659, 10.104, 5.076], [1.819, 3.884, 7.792], [4.148, 8.184, 5.74], [5.887, 1.155, 8.391], [1.2, 8.951, 5.8], [4.926, 4.071, 5.637], [9.696, 1.158, 8.132], [5.078, 9.391, 5.15], [7.486, 2.567, 16.743], [5.767, 4.462, 11.748], [1.77, 10.483, 5.811], [5.759, 2.565, 7.6], [3.791, 9.221, 16.863], [4.282, 2.51, 21.5], [0.282, 9.514, 19.912], [6.832, 4.384, 18.33], [9.279, 5.125, 12.668], [5.604, 9.619, 17.699], [6.948, 7.76, 20.397], [9.501, 6.24, 15.203], [4.284, 6.009, 21.499], [3.139, 0.761, 21.922], [1.53, 0.717, 18.224], [5.581, 7.759, 21.87], [0.455, 3.992, 14.451], [0.284, 6.012, 19.912], [5.532, 9.513, 19.913], [4.545, 3.472, 11.302], [0.329, 4.26, 21.866], [8.058, 2.51, 20.108], [8.06, 6.011, 20.106], [0.779, 1.912, 14.027], [6.361, 7.824, 18.304], [6.88, 3.583, 12.596], [3.861, 6.434, 16.956], [2.782, 4.472, 16.633], [8.267, 8.561, 13.868], [6.778, 0.699, 18.281], [8.388, 4.261, 21.919], [10.484, 5.907, 17.788], [5.529, 2.512, 19.913], [3.14, 7.762, 21.921], [8.305, 3.99, 14.855], [1.415, 7.789, 18.215], [0.279, 2.51, 19.909], [9.534, 2.51, 21.496], [3.138, 4.261, 21.924], [4.553, 1.149, 17.143], [5.58, 4.26, 21.869], [9.536, 9.51, 21.5], [1.306, 9.506, 16.286], [9.533, 6.01, 21.497], [0.332, 0.762, 21.869], [5.702, 5.966, 17.694], [1.697, 4.261, 20.396], [2.81, 9.512, 20.11], [2.74, 0.595, 16.574], [5.532, 6.01, 19.912], [0.166, 1.612, 12.189], [6.78, 9.592, 16.119], [1.415, 4.25, 18.287], [8.39, 0.763, 21.924], [4.284, 9.511, 21.498], [6.947, 0.761, 20.398], [6.779, 6.412, 16.125], [10.421, 9.439, 17.8], [8.211, 7.739, 15.741], [2.263, 3.182, 12.921], [2.807, 2.512, 20.111], [2.811, 6.01, 20.11], [5.821, 2.596, 17.831], [5.58, 0.762, 21.871], [1.696, 0.76, 20.394], [2.428, 7.721, 16.407], [2.237, 0.57, 14.595], [8.059, 9.511, 20.116], [1.699, 7.761, 20.395], [9.47, 0.799, 17.959], [8.39, 7.758, 21.923], [0.331, 7.762, 21.868], [6.946, 4.261, 20.395], [9.537, 4.148, 17.34], [8.179, 0.708, 16.209], [0.237, 2.409, 17.635], [10.034, 1.733, 15.69], [1.364, 5.979, 16.357], [8.546, 3.908, 11.584], [8.345, 3.782, 16.432], [6.872, 0.238, 13.061], [1.929, 4.566, 13.731], [1.332, 9.662, 14.618], [6.99, 1.442, 10.82], [3.061, 1.416, 11.226], [9.256, 9.496, 16.177], [4.694, 4.682, 14.144], [1.98, 2.549, 16.401], [3.234, 4.716, 14.726], [7.385, 1.532, 14.368], [9.581, 7.159, 10.665]]}, "structure_after_r2SCAN": {"cell_angstrom": [10.5, 10.5, 27.0], "elements": "Si O Si O O Si Si O Si O O O O Si O Si O O O O Si O Si O O Si Si Si O O O O Si O O Si O O O Si O O O Si O Si O O O O O O O Si Si O O O O O O O Si Si Si O Si O O Si O O O Hf O O O Hf Hf O Hf O O O O O O O O O O Hf O O O Hf O O O Hf O O O O O Hf O O O Hf O Hf O Hf Hf O Hf O O O O O Hf Hf O Hf Hf O O O Hf O Hf Hf O O Hf O O O Hf O Hf Hf O O Li Be Li Be Be Be O O Be O O O Be", "tags": "000011000110111111111010000111101010110101001101010011001110000000001100122111212212122122211111112122112221221221221211122211112212211221222111111111111111111", "positions_angstrom": [[4.75, 7.036, 8.423], [2.42, 5.132, 5.677], [0.911, 1.338, 5.942], [9.968, 1.146, 5.173], [-0.066, 10.176, 13.749], [7.402, 5.719, 9.172], [4.015, 5.354, 6.054], [6.361, 6.863, 8.633], [9.177, 10.267, 5.606], [10.271, 7.96, 9.623], [7.089, 1.09, 9.396], [8.077, 5.046, 7.775], [1.482, 5.956, 12.761], [4.398, 0.665, 10.758], [6.455, 4.819, 10.233], [1.327, 7.503, 12.76], [2.14, 3.964, 10.374], [10.256, 7.961, 12.282], [4.484, 0.993, 9.172], [2.21, 8.752, 9.094], [1.99, 4.765, 9.06], [4.184, 5.686, 7.663], [3.159, 8.44, 10.371], [8.884, 2.545, 7.888], [4.571, 6.675, 5.266], [6.017, 2.934, 6.03], [1.333, 4.062, 6.27], [9.404, 9.257, 12.925], [2.26, 8.133, 11.63], [9.196, 7.736, 17.51], [4.172, 9.574, 10.848], [9.097, 10.41, 7.246], [9.468, 5.119, 14.101], [2.568, 8.235, 5.286], [4.307, 4.246, 17.446], [8.727, 3.839, 6.914], [1.749, 8.266, 14.175], [5.732, 1.019, 11.61], [7.56, 3.459, 5.825], [6.898, 3.238, 14.097], [10.188, 4.301, 6.277], [8.829, 10.227, 11.752], [1.618, 2.688, 5.436], [0.97, 7.788, 8.638], [1.506, 6.22, 8.874], [9.465, 1.154, 11.182], [4.386, 8.223, 7.362], [8.281, 2.217, 11.248], [6.209, 0.022, 7.281], [9.969, 0.842, 9.678], [0.701, 8.116, 7.104], [10.209, 9.089, 5.085], [5.063, 5.553, 12.734], [2.968, 3.037, 11.504], [6.171, 10.5, 5.651], [0.667, 1.459, 7.541], [8.562, 6.189, 10.138], [5.523, 3.748, 14.784], [4.049, 7.158, 9.863], [5.818, 1.536, 5.19], [7.659, 10.104, 5.076], [1.819, 3.884, 7.792], [4.148, 8.184, 5.74], [5.887, 1.155, 8.391], [1.2, 8.951, 5.8], [4.926, 4.071, 5.637], [9.696, 1.158, 8.132], [5.078, 9.391, 5.15], [7.38, 2.739, 16.589], [5.691, 4.542, 11.673], [1.77, 10.483, 5.811], [5.759, 2.565, 7.6], [3.673, 9.398, 16.665], [4.16, 2.701, 21.283], [0.16, 9.704, 19.695], [6.72, 4.579, 18.097], [9.15, 5.39, 12.609], [5.473, 9.8, 17.493], [6.826, 7.95, 20.18], [9.369, 6.37, 15.196], [4.162, 6.199, 21.282], [3.017, 0.951, 21.705], [1.437, 0.923, 18.028], [5.459, 7.949, 21.652], [0.35, 4.192, 14.322], [0.162, 6.203, 19.694], [5.41, 9.703, 19.696], [4.462, 3.56, 11.242], [0.207, 4.45, 21.649], [7.936, 2.7, 19.891], [7.938, 6.201, 19.889], [0.708, 2.083, 13.955], [6.27, 8.007, 18.08], [6.795, 3.677, 12.53], [3.727, 6.603, 16.792], [2.658, 4.657, 16.459], [8.143, 8.664, 13.734], [6.676, 0.867, 18.053], [8.266, 4.451, 21.702], [10.347, 6.086, 17.548], [5.407, 2.702, 19.696], [3.018, 7.952, 21.704], [8.192, 4.144, 14.75], [1.286, 7.964, 18.019], [0.157, 2.7, 19.692], [9.412, 2.7, 21.279], [3.016, 4.451, 21.707], [4.45, 1.308, 16.952], [5.458, 4.45, 21.652], [9.414, 9.7, 21.283], [1.185, 9.688, 16.115], [9.411, 6.2, 21.28], [0.21, 0.952, 21.652], [5.563, 6.15, 17.499], [1.575, 4.451, 20.179], [2.688, 9.702, 19.892], [2.637, 0.765, 16.383], [5.41, 6.2, 19.695], [0.121, 1.762, 12.124], [6.639, 9.742, 15.915], [1.295, 4.432, 18.073], [8.268, 0.953, 21.707], [4.162, 9.701, 21.281], [6.825, 0.951, 20.181], [6.593, 6.576, 15.897], [10.299, 9.604, 17.613], [8.039, 7.914, 15.626], [2.215, 3.287, 12.894], [2.685, 2.702, 19.894], [2.689, 6.2, 19.892], [5.682, 2.787, 17.605], [5.458, 0.952, 21.654], [1.574, 0.95, 20.177], [2.318, 7.898, 16.229], [2.148, 0.689, 14.418], [7.937, 9.701, 19.899], [1.577, 7.951, 20.178], [9.366, 0.967, 17.81], [8.268, 7.948, 21.706], [0.209, 7.952, 21.651], [6.824, 4.451, 20.178], [9.411, 4.311, 17.207], [8.044, 0.864, 16.105], [0.118, 2.58, 17.445], [9.907, 1.907, 15.552], [1.256, 6.163, 16.152], [8.438, 4.165, 11.48], [8.189, 3.99, 16.338], [6.711, 0.235, 13.08], [1.83, 4.734, 13.592], [1.228, 9.811, 14.466], [6.976, 1.548, 10.809], [3.046, 1.448, 11.25], [9.119, 9.667, 16.013], [4.617, 4.829, 14.038], [1.854, 2.717, 16.155], [3.144, 4.914, 14.566], [7.272, 1.649, 14.265], [9.552, 7.178, 10.676]]}, "run_times": ["melt and quench of 2 cells with the learned potential PET-MAD, 64 runs (159 atoms): 2,230 to 5,603 s each on 4 vCPUs (AMD EPYC, Intel Xeon).", "r²SCAN relaxation, 128 runs (159 atoms): 107 to 1,411 s each on 16 vCPUs (AMD EPYC, Intel Xeon).", "HSE06 single point, 4 runs (159 atoms): 487 to 757 s each on 16 vCPUs (AMD EPYC, Intel Xeon)."]}